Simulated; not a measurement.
{"subject": "Segregation of Si in place of Al to the Σ11 (113)[1-10] symmetric tilt boundary of Al3Sc (L12)", "series": ["Guests in place of Al at the Σ11 (113)[1-10] symmetric tilt boundary of Al3Sc (L12), in which the guest changes", "Si in place of Al at the grain boundaries of Al3Sc (L12), in which the boundary changes"], "method": "Plane-wave PAW r²SCAN, at a cutoff of 330 eV, with no spin–orbit coupling, zero-point energy or entropy. The periodic cell has 176 sites and one guest for every 1.11 nm² of the boundary, 10.0 Å from its images. Its size is fixed, and its second boundary, whose atoms are held, is 13.8 Å away. The learned potential PET-MAD proposed forms at the boundary from 55 starts. r²SCAN relaxed 8 of those forms, mostly the likeliest to be lowest. The perfect crystal, in a cell of 108 sites, was searched likewise. Throughout, the perfect crystal included, the guest replaces one Al atom. It may prefer another sort of site, which isn't compared here. A guest beside a vacancy wasn't tried, and a large one may lie lower there. Relaxations ran to 0.015 eV/Å, looser than the program's default, on 4 k-points with a Gaussian smearing of 0.25 eV. Each energy is a single point on 18 k-points, at a smearing of 0.15 eV, with a search for lower electronic states, extrapolated to no smearing. In those the program solves a few k-points and interpolates to the rest, which isn't its default, and the search's trials take a coarser mesh. The other cells' meshes are about as dense. The other methods are such single points on r²SCAN's lowest structures, scaled to their own volume of Al3Sc: PBEsol (300 eV, lengths × 0.9961) and RPBE (300 eV, lengths × 1.0128). Neighbours are an element's atoms up to 1.25 times as far as its nearest. A segregation energy is a form's energy less that of the guest's lowest form in the perfect crystal, so a negative one means that the boundary binds it. Whether the guest would dissolve or precipitate isn't tested.", "known_errors": "In our tests on 6 cases in conducting compounds, twice the area moved the lowest segregation energy by 0.03 eV on average (3% of the mean size, and at most 0.05 eV), and the change in the work of separation by 0.02 eV on average (2% of the mean size, and at most 0.03 eV). Harder searches on other potentials found a form over 0.05 eV lower, in the bulk or at the boundary, in 1 of 20 random cases, and on the faces in 1 of 20. The wider cells were of NiAl, RuAl and TiN, the searches were in those, ZrN and TaN, and neither had a silicide or an antisite.", "lab_check": "Too few measurements could be compared to pass or fail our segregation energies in conducting compounds. Against the only one, a loosely measured free energy in NiAl, r²SCAN bound the guest too strongly, by 438% of the measured size.", "clean_boundary": {"method": "r²SCAN", "crystal": "L12", "sigma": 11, "disorientation_deg": 50.48, "energy_J_m2": 0.538, "excess_volume_A": 0.29, "work_of_separation_J_m2": 2.57, "roomiest_hole_radius_A": 2.23, "roomiest_hole_radius_in_the_bulk_A": 2.04, "repeat_in_coincidence_cells": 1, "found_by": "A search of 1,468 trials on interatomic potentials, ranked by the learned PET-MAD, varied the grains' slide, the boundary's number of atoms and its repeat, at the crystal's composition. r²SCAN relaxed the lowest candidates, and this is the lowest of those that ended soundly, or the simplest that ties with it."}, "in_the_perfect_crystal": [{"form": "in place of Al", "r²SCAN": {"site_without_the_guest": {"neighbours": "4 Sc at a mean 2.89 Å and 8 Al at a mean 2.89 Å", "Voronoi_volume_A3": 17.1}, "guest_to_neighbours_A": {"Sc": [2.83, 2.83, 2.83, 2.83], "Al": [2.9, 2.9, 2.9, 2.9, 2.91, 2.91, 2.91, 2.91]}, "guest_Voronoi_volume_A3": 16.8, "largest_move_of_the_host_A": 0.06, "guest_Bader_charge_e": -1.61}}], "at_the_boundary": [{"form": "in place of Al, 1.4 Å from the plane", "such_places_per_nm2": 3.61, "r²SCAN": {"site_without_the_guest": {"neighbours": "7 Al at a mean 2.88 Å and 4 Sc at a mean 2.89 Å", "Voronoi_volume_A3": 17.8}, "guest_to_neighbours_A": {"Al": [2.79, 2.82, 2.82, 2.83, 2.83, 3.06, 3.06], "Sc": [2.79, 2.8, 2.8, 2.85]}, "guest_Voronoi_volume_A3": 17.2, "largest_move_of_the_host_A": 0.1, "guest_Bader_charge_e": -1.69, "segregation_energy_eV": -0.31}}, {"form": "in place of Al, 3.9 Å from the plane (the tightest site)", "such_places_per_nm2": 7.22, "r²SCAN": {"site_without_the_guest": {"neighbours": "4 Sc at a mean 2.86 Å and 8 Al at a mean 2.90 Å", "Voronoi_volume_A3": 17.0}, "guest_to_neighbours_A": {"Sc": [2.73, 2.8, 2.8, 2.81], "Al": [2.87, 2.89, 2.9, 2.9, 2.92, 2.94, 2.98, 2.99]}, "guest_Voronoi_volume_A3": 16.8, "largest_move_of_the_host_A": 0.12, "guest_Bader_charge_e": -1.61, "segregation_energy_eV": -0.21}}, {"form": "in place of Al, 2.6 Å from the plane", "such_places_per_nm2": 3.61, "r²SCAN": {"site_without_the_guest": {"neighbours": "8 Al at a mean 2.92 Å and 4 Sc at a mean 2.88 Å", "Voronoi_volume_A3": 17.4}, "guest_to_neighbours_A": {"Sc": [2.78, 2.78, 2.82, 2.82], "Al": [2.86, 2.87, 2.87, 2.87, 2.94, 2.94, 3.08, 3.08]}, "guest_Voronoi_volume_A3": 17.0, "largest_move_of_the_host_A": 0.12, "guest_Bader_charge_e": -1.5, "segregation_energy_eV": -0.19}}, {"form": "in place of Al, 2.5 Å from the plane", "such_places_per_nm2": 7.22, "r²SCAN": {"site_without_the_guest": {"neighbours": "4 Sc at a mean 2.90 Å and 8 Al at a mean 2.91 Å", "Voronoi_volume_A3": 17.4}, "guest_to_neighbours_A": {"Sc": [2.77, 2.8, 2.85, 2.88], "Al": [2.87, 2.89, 2.9, 2.91, 2.92, 2.93, 2.98, 3.04]}, "guest_Voronoi_volume_A3": 17.1, "largest_move_of_the_host_A": 0.11, "guest_Bader_charge_e": -1.58, "segregation_energy_eV": -0.16}}, {"form": "in place of Al, 1.4 Å from the plane", "such_places_per_nm2": 7.22, "r²SCAN": {"site_without_the_guest": {"neighbours": "8 Al at a mean 2.86 Å and 3 Sc at a mean 2.94 Å", "Voronoi_volume_A3": 17.7}, "guest_to_neighbours_A": {"Al": [2.68, 2.82, 2.85, 2.85, 2.86, 2.89, 2.95, 2.98], "Sc": [2.82, 2.84, 2.95]}, "guest_Voronoi_volume_A3": 17.3, "largest_move_of_the_host_A": 0.07, "guest_Bader_charge_e": -1.7, "segregation_energy_eV": -0.09}}, {"form": "in place of Al, on the plane", "such_places_per_nm2": 3.61, "r²SCAN": {"site_without_the_guest": {"neighbours": "8 Al at a mean 2.93 Å and 4 Sc at a mean 3.00 Å", "Voronoi_volume_A3": 18.5}, "guest_to_neighbours_A": {"Al": [2.75, 2.87, 2.87, 3.0, 3.0, 3.03, 3.07, 3.07], "Sc": [2.93, 2.93, 2.93, 2.94]}, "guest_Voronoi_volume_A3": 18.3, "largest_move_of_the_host_A": 0.06, "guest_Bader_charge_e": -1.49, "segregation_energy_eV": -0.07}}, {"form": "in place of Al, on the plane (the roomiest site)", "such_places_per_nm2": 1.81, "r²SCAN": {"site_without_the_guest": {"neighbours": "4 Sc at a mean 2.98 Å and 8 Al at a mean 2.94 Å", "Voronoi_volume_A3": 18.5}, "guest_to_neighbours_A": {"Sc": [2.81, 2.81, 2.98, 2.99], "Al": [2.93, 2.93, 2.93, 2.94, 2.99, 2.99, 3.0, 3.0]}, "guest_Voronoi_volume_A3": 18.2, "largest_move_of_the_host_A": 0.08, "guest_Bader_charge_e": -1.41, "segregation_energy_eV": 0.04}}], "lowest_form": {"segregation_energy_eV": {"r²SCAN": -0.31, "PBEsol": -0.28, "RPBE": -0.29}, "agreement": "The methods agree on the sign. In r²SCAN, PBEsol and RPBE the boundary binds the guest. They span 0.03 eV, or 10% of the largest."}, "cohesion": {"method": "The cell is parted at the weakest cut that was found for the clean boundary (others may be as weak) by 13 Å of vacuum, with a dipole correction, and relaxed. The change in the work of separation is the guest's energy on the faces less that in its lowest form at the boundary (Rice and Wang's measure), so a positive one strengthens it and a negative one embrittles it. This is ideal brittle parting, with no plasticity, and it matters only as far as the guest gathers there. r²SCAN relaxed 3 of the potential's forms on the faces.", "lab_check": "Too few measurements could be compared to pass or fail our changes to cohesion in conducting compounds. r²SCAN had the right sign for 0 of 2 guests that mechanical tests find to strengthen NiAl's boundaries, or for 2 of 2 with the guest left where the cut finds it. No other compound was checked.", "with_the_guest_in_its_lowest_form_on_or_just_under_either_face": {"form": "in place of Al, 0.2 Å beneath the outermost plane of a face that ends in Al and Sc", "r²SCAN": {"site_without_the_guest": {"neighbours": "4 Al at a mean 2.78 Å and 3 Sc at a mean 2.92 Å"}, "guest_to_neighbours_A": {"Al": [2.63, 2.63, 2.76, 2.76], "Sc": [2.82, 2.82, 2.87]}, "largest_move_of_the_host_A": 0.1, "guest_Bader_charge_e": -2.01, "change_in_work_function_eV": -0.06, "segregation_energy_eV": -0.87}, "change_in_work_of_separation_eV_per_guest": {"r²SCAN": -0.56, "PBEsol": -0.45, "RPBE": -0.48}, "at_this_coverage": {"r²SCAN": {"J_m2": -0.08, "percent_of_the_clean_work": -3.2}}, "agreement": "The methods agree on the sign. In r²SCAN, PBEsol and RPBE it lowers the work of separation of the boundary. They span 0.11 eV, or 20% of the largest."}, "with_the_guest_left_where_that_cut_finds_it": "the same form"}, "structure": {"about": "The lowest form at the boundary, relaxed in r²SCAN, in Å, from the guest outwards. The boundary is normal to z.", "cell": [[11.559, 0.0, 0.0], [-2.89, 9.584, 0.0], [0.0, 0.0, 27.679]], "atoms": "Si 0.00 0.00 0.00; Al -0.01 -0.09 2.79; Sc 2.79 -0.04 0.03; Sc -2.79 -0.05 0.03; Sc 0.00 -2.58 -1.09; Al 1.43 2.17 -1.09; Al 1.44 -0.48 -2.38; Al -1.44 -0.48 -2.39; Al -1.44 2.18 -1.09; Sc 0.00 2.46 1.44; Al -1.43 -2.24 1.51; Al 1.42 -2.25 1.51; Al 0.00 1.69 -3.57; Al 2.89 -2.69 -1.06; Al -2.89 -2.70 -1.06; Sc 2.90 -0.07 2.98; Sc -2.91 -0.06 2.97; Al 2.89 2.63 1.50; Al -2.89 2.64 1.49; Al -1.43 2.14 4.03; Al 1.43 2.14 4.03; Sc 0.00 -2.65 4.10; Sc 2.89 1.69 -3.55; Sc -2.89 1.70 -3.55; Sc 0.00 -0.93 -4.82; Sc 0.00 4.31 -2.35; Al 1.44 -3.10 -3.57; Al -1.45 -3.10 -3.57; Al 4.33 -0.49 -2.34; Al -4.33 -0.49 -2.34; Al 4.33 2.15 -1.05; Al -4.33 2.15 -1.05; Al 1.44 4.78 0.14; Al -1.46 4.78 0.14; Al 4.36 -2.22 1.49; Al -4.37 -2.22 1.49; Al 1.43 -0.51 5.34; Al -1.44 -0.51 5.34; Al 2.89 -2.72 4.05; Al -2.89 -2.71 4.05; Al 2.89 4.31 -2.32; Al -2.89 4.32 -2.31; Al 2.89 -0.92 -4.82; Al -2.89 -0.92 -4.82; Al -1.45 4.75 2.84; Al 1.45 4.75 2.84; Al 5.78 -0.06 0.14; Al 4.34 2.15 4.05; Al -4.35 2.15 4.05; Al 1.45 3.86 -4.81; Al -1.45 3.86 -4.81; Al -1.45 1.26 -6.04; Al 1.45 1.26 -6.04; Al 4.33 -3.10 -3.57; Al -4.33 -3.10 -3.57; Al -4.32 4.78 0.14; Al 4.33 4.78 0.15; Sc 5.78 -2.65 -1.12; Al 5.77 -0.06 2.90; Sc -5.78 2.52 1.50; Al 0.00 1.67 6.54; Sc 0.00 4.28 5.33; Al 4.33 -0.51 5.35; Al -4.34 -0.51 5.35; Al -5.78 1.69 -3.55; Al 0.00 -3.55 -6.03; Al 4.32 4.77 2.85; Al -4.33 4.76 2.85; Sc -2.89 1.68 6.53; Sc 2.88 1.67 6.53; Al -2.89 4.29 5.30; Al 2.89 4.29 5.30; Al 1.45 -3.12 6.56; Al -1.45 -3.12 6.56; Al 4.33 3.86 -4.81; Al -4.34 3.86 -4.81; Al 4.33 1.26 -6.04; Al -4.34 1.26 -6.04; Al 1.44 -1.36 -7.28; Al -1.44 -1.36 -7.28; Sc 5.77 -2.66 4.11; Sc 5.78 -0.92 -4.80; Sc 2.89 -3.54 -6.04; Sc -2.89 -3.54 -6.04; Sc -5.78 4.30 -2.34; Sc 0.00 -0.94 7.80; Al 0.00 3.43 -7.29; Al 2.89 -0.94 7.80; Al -2.89 -0.93 7.80; Al 4.33 -3.12 6.56; Al -4.34 -3.12 6.56; Sc 0.00 0.81 -8.51; Sc -2.89 3.42 -7.30; Sc 2.89 3.42 -7.30; Al 4.34 -1.36 -7.27; Al -4.34 -1.36 -7.27; Al -1.45 3.84 7.79; Al 1.44 3.84 7.80; Al -5.78 1.67 6.54; Sc -5.78 4.29 5.33; Al 2.89 0.81 -8.54; Al -2.89 0.81 -8.54; Al 5.78 -3.55 -6.03; Al -1.45 1.24 9.03; Al 1.44 1.24 9.03; Al -1.45 -3.98 -8.49; Al 1.45 -3.98 -8.49; Al 0.00 -3.56 9.02; Al 4.33 3.85 7.80; Al -4.34 3.85 7.80; Sc 5.78 -0.94 7.80; Al -5.78 3.43 -7.29; Al 0.00 -1.78 -9.79; Al 4.33 1.24 9.03; Al -4.34 1.24 9.03; Sc 2.89 -3.55 9.03; Sc -2.89 -3.55 9.03; Sc 2.89 -1.83 -9.73; Sc -2.89 -1.83 -9.73; Sc -5.78 0.81 -8.51; Al -1.44 2.95 -9.79; Al 1.44 2.95 -9.79; Al 4.33 -3.98 -8.49; Al -4.33 -3.98 -8.49; Al 1.44 -1.37 10.26; Al -1.44 -1.37 10.26; Al 0.00 3.42 10.28; Al 1.45 0.33 -10.99; Al -1.46 0.33 -10.99; Al 4.34 2.95 -9.79; Al -4.34 2.95 -9.79; Sc 2.89 3.41 10.29; Sc -2.89 3.41 10.29; Al 4.34 -1.37 10.26; Al -4.34 -1.37 10.26; Al 5.78 -3.56 9.02; Al 5.78 -1.78 -9.79; Sc 0.00 0.80 11.50; Sc 0.00 -4.43 -10.87; Al 4.32 0.33 -10.99; Al -4.33 0.33 -10.99; Al 2.89 0.80 11.52; Al -2.89 0.80 11.52; Al 2.89 -4.42 -10.96; Al -2.89 -4.42 -10.96; Al 1.45 -3.99 11.48; Al -1.45 -3.99 11.48; Al -5.78 3.42 10.28; Sc 0.00 2.59 -12.34; Al 1.48 -2.26 -12.34; Al -1.48 -2.26 -12.34; Sc -5.78 0.80 11.50; Al 0.00 -1.78 12.78; Al 4.33 -3.99 11.48; Al -4.33 -3.99 11.48; Al 2.89 2.46 -12.34; Al -2.89 2.46 -12.34; Sc 5.78 -4.43 -10.87; Sc 2.89 -1.83 12.72; Sc -2.89 -1.83 12.72; Al -1.44 2.94 12.78; Al 1.43 2.95 12.78; Al 4.30 -2.26 -12.34; Al -4.30 -2.26 -12.34; Al 1.45 0.33 -13.70; Al -1.46 0.33 -13.70; Al 4.34 2.94 12.78; Al -4.34 2.95 12.78; Sc -5.78 2.59 -12.34; Al 5.78 -1.78 12.78; Al 4.32 0.33 -13.70; Al -4.33 0.33 -13.70; Sc 0.00 -4.43 -13.82; Al 2.89 -4.42 -13.73; Al -2.89 -4.42 -13.73; Sc 5.78 -4.43 -13.82"}, "run_times": ["relaxations with the learned potential PET-MAD, which propose the guest's sites, 3 runs (108 to 176 atoms): 76 to 267 s each on 16 vCPUs (AMD EPYC).", "r²SCAN relaxation, 17 runs (108 to 176 atoms): 29 to 556 s each on 8 vCPUs (AMD EPYC, Intel Xeon).", "r²SCAN single point, with a search for lower electronic states, in the DFT code, 2 runs (108 atoms): 216 to 222 s each on 8 vCPUs (AMD EPYC).", "PBEsol stresses of the perfect crystal, for its lattice, in the DFT code (4 atoms): 5 s on 16 vCPUs (AMD EPYC).", "PBEsol single point, with a search for lower electronic states, in the DFT code, 2 runs (108 atoms): 82 to 84 s each on 8 vCPUs (AMD EPYC).", "RPBE stresses of the perfect crystal, for its lattice, in the DFT code (4 atoms): 5 s on 16 vCPUs (AMD EPYC).", "RPBE single point, with a search for lower electronic states, in the DFT code, 2 runs (108 atoms): 65 to 97 s each on 8 vCPUs (AMD EPYC).", "r²SCAN single point, with a search for lower electronic states, in the DFT code, 9 runs (176 atoms): 583 to 2,309 s each on 16 vCPUs (AMD EPYC, AMD EPYC 9R45, Intel Xeon).", "PBEsol single point, with a search for lower electronic states, in the DFT code, 2 runs (176 atoms): 228 to 1,143 s each on 16 vCPUs (AMD EPYC, Intel Xeon).", "PBEsol single point, with a search for lower electronic states, in the DFT code, 2 runs (176 atoms): 17 to 23 s each on one H200.", "RPBE single point, with a search for lower electronic states, in the DFT code, 2 runs (176 atoms): 328 to 532 s each on 16 vCPUs (AMD EPYC, Intel Xeon).", "RPBE single point, with a search for lower electronic states, in the DFT code, 2 runs (176 atoms): 30 s each on one H200.", "r²SCAN single point, with a search for lower electronic states, in the DFT code (176 atoms): 45 s on one H200."]}